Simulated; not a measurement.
{"formula": "SrNpN3", "space_group": "C2/m", "property": "relaxed structure and formation energy", "method": {"name": "r²SCAN", "program": "dft", "known_error": "On compounds of Pa to Cm in our tests, with or without rVV10, it missed over 50 measured formation enthalpies by 0.07 to 0.08 eV per atom and 147 volumes by 2.2% on average. Its competing phases and elements may have used any of our builds."}, "notes": ["A learned potential took the relaxation's first steps, and DFT finished it. No distortion of lower symmetry was looked for, except any that an order of spins or orbitals brings, so the crystal may be unstable against one.", "The values with spin–orbit coupling rest on a further run, with no atom moved. All the others leave it out. With Pa to Cm we haven't tested the coupling's effect on the formation energy against measurement, and it can differ much between functionals and between programs.", "In our tests the cohesive energies of Th to Cm missed by up to 1 eV per atom.", "A label such as Np1 counts that element's sites, in the structure's order.", "The formation energy is relative to fcc Sr (ferromagnetic in r²SCAN, unlike the real metal; the moments lower that metal by about 8 meV per Sr atom), α-Np and N₂ molecules.", "Our list of phases has no other structure of this formula, so none was compared.", "Neptunium has no stable isotope, so this crystal is radioactive.", "Its two gaps alone don't show whether spin–orbit coupling has inverted the bands.", "With spin–orbit coupling a gap in r²SCAN is usually too narrow, unless the bands are inverted, so it needn't be nearer the real one than the gap without."], "caution": "Some of these results are doubtful; see the notes after them.", "structure": {"cell": {"a": 10.182, "b": 5.916, "c": 5.962, "beta": 124.17}, "sites": [["Sr", "4i", 0.2479, 0, 0.7425], ["Np", "2a", 0, 0, 0], ["Np", "2d", 0, 0.5, 0.5], ["N", "4i", 0.219, 0, 0.1649], ["N", "8j", 0.0292, 0.2645, 0.2956]], "relaxed_in": "r²SCAN", "before_relaxation": {"source": "a calculated one from the Alexandria database", "space_group": "C2/m", "cell": {"a": 10.265, "b": 5.952, "c": 5.986, "beta": 124.37}, "sites": [["Sr", "4i", 0.2485, 0, 0.7441], ["Np", "2a", 0, 0, 0], ["Np", "2d", 0, 0.5, 0.5], ["N", "4i", 0.2239, 0, 0.173], ["N", "8j", 0.0271, 0.2626, 0.2912]]}}, "values": {"formation_energy_eV_per_atom": -1.161, "energy_above_hull_meV_per_atom": 22, "cohesive_energy_eV_per_atom": 5.27, "band_gap_eV": 0.38, "gap_is_direct": true, "least_direct_gap_eV": 0.38, "density_g_per_cm3": 8.2, "volume_Å3_per_atom": 14.86, "magnetic_order": "none", "formation_energy_with_spin_orbit_eV_per_atom": -1.204, "band_gap_with_spin_orbit_eV": 0.2, "least_direct_gap_with_spin_orbit_eV": 0.22, "dimensions_of_bonding": 3, "is_polar": false, "nearest_neighbours_Å": {"Np–N": 1.86, "Sr–N": 2.69}, "neighbours": {"Sr": "12 N at 2.69 to 3.29 Å [distorted SrN₁₂ cuboctahedron]", "Np1": "6 N (2 at 1.86 and 4 at 2.25 Å, the nearest two 180° apart) [NpN₆ octahedron, uneven bonds]", "Np2": "6 N (4 at 1.98 and 2 at 2.40 Å) [NpN₆ octahedron, uneven bonds]", "N1": "2 Np at 1.86 and 2.40 Å (162° apart) and 4 Sr (1 at 2.69, 2 at 2.99 and 1 at 3.29 Å)", "N2": "2 Np at 1.98 and 2.25 Å (167° apart) and 4 Sr at 2.78 to 3.23 Å"}, "shortest_distances_of_other_pairs_Å": {"Sr–Np": 3.58}, "lowest_mixture_of_other_formulas": [{"formula": "SrNp2N4", "space_group": "I4_1/amd", "share_of_atoms": 0.7, "formation_energy_eV_per_atom": -1.41, "structure_is_by_analogy": true}, {"formula": "SrN2", "space_group": "I4/mmm", "share_of_atoms": 0.3, "formation_energy_eV_per_atom": -0.654, "structure_is_from": "the Materials Project"}], "energy_above_that_mixture_meV_per_atom": 22}, "notes_on_the_results": {"notes": ["The hull is built from a list of measured and predicted phases of these elements, in the same method. Most of those were relaxed by a learned potential and then loosely by DFT, which in a few left the potential's cell as it was. Where a further search of such a phase's structure and magnetic order ended lower and lowers the hull, that result counts.", "With a gap as narrow as this crystal's, r²SCAN can put the wrong valley lowest, as it does in Ge.", "Through its 12 N, Sr shares faces with 6 Sr and 8 Np, and corners with 12 Sr. Through its 6 N, each Np shares faces with 8 Sr, and corners with 6 Np (Np–N–Np 162 to 167°).", "The relaxed crystal is itself among the listed phases, one from Alexandria.", "No moments survive from a start with parallel spins.", "The band gap is direct, at Γ.", "In r²SCAN, a gap as narrow as this crystal's is often half the real one, or less."]}, "run_times": {"relaxation_and_ground_state": ["The learned potential PET-OMat, first guess at the structure, which DFT may not use (10 atoms): 10 s on 4 vCPUs (AMD EPYC).", "r²SCAN single point, 6 runs (10 atoms): from 6 s (72 k-points, light settings) to 55 s (384 k-points) on 4 vCPUs, summing to 2.9 min.", "r²SCAN single point (10 atoms, 4×4×4 k-mesh, spin-polarised): 34 s on 16 vCPUs (AMD EPYC).", "r²SCAN relaxation (10 atoms, 5×5×5 k-mesh, 11 steps): 39 s on 16 vCPUs (AMD EPYC).", "r²SCAN single point with band energies (10 atoms, 144 k-points, bands at 239 k-points): 15 s on 16 vCPUs (AMD EPYC).", "r²SCAN single point with band energies (10 atoms, 144 k-points, bands at 21 k-points): 16 s on 4 vCPUs (AMD EPYC).", "r²SCAN+SOC single point with band energies, 2 runs (10 atoms, 72 k-points): 16 s (bands at 12 k-points) and 92 s (with a search for the band edges over many further k-points) on 16 vCPUs (AMD EPYC).", "Together these used 66 vCPU-minutes."]}}